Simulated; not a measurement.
{"formula": "LaAu3In7", "space_group": "R-3c", "property": "electric field gradients and quadrupole couplings", "method": {"name": "r²SCAN", "program": "dft", "known_error": "These runs use's own PAW data, which differ from the ground state's."}, "notes": ["The gradients are for atoms at rest. Vzz is the tensor's principal value of largest size. A coupling is the size of eQVzz/h, for the isotope's tabulated quadrupole moment Q (Stone, IAEA, INDC(NDS)-0833, 2021). A site's number counts its element's sites in the structure's order.", "Spin–orbit coupling is left out, which can move the gradients at and beside Au and In. In our tests it moved some heavy elements' by next to nothing, and Bi's in Bi₂Se₃ by over half.", "At La, In1 and In2, a coarser mesh of k-points may change the gradient by up to a quarter, or by 0.04 × 10²¹ V/m² where it is small."], "caution": "Some of these results are doubtful; see the notes after them.", "values": {"sites": {"La": {"Vzz_1e21_V_per_m2": 0.97, "asymmetry": 0.0, "isotope": "139La", "quadrupole_coupling_size_MHz": 4.86, "highest_NQR_line_MHz": 1.04}, "Au": {"Vzz_1e21_V_per_m2": -9.04, "asymmetry": 0.44, "Vzz_axis": "at 26° to its shortest bond (to In)", "isotope": "197Au", "quadrupole_coupling_size_MHz": 120, "highest_NQR_line_MHz": 61.7}, "In1": {"Vzz_1e21_V_per_m2": 1.29, "asymmetry": 0.0, "isotope": "115In", "quadrupole_coupling_size_MHz": 24.1, "highest_NQR_line_MHz": 4.02}, "In2": {"Vzz_1e21_V_per_m2": 11.2, "asymmetry": 0.87, "isotope": "115In", "quadrupole_coupling_size_MHz": 208, "highest_NQR_line_MHz": 32.5}}}, "structure": {"cell": {"a": 8.868, "c": 22.636}, "sites": [["La", "6b", 0, 0, 0], ["Au", "18e", 0.3181, 0, 0.25], ["In", "6a", 0, 0, 0.25], ["In", "36f", 0.0133, 0.2132, 0.1349]], "relaxed_in": "r²SCAN", "starting_structure": "a guess, made by putting other elements into a known structure and scaling its cell"}, "ground_state": {"method": "r²SCAN", "program": "dft", "energy_above_hull_meV_per_atom": 12, "magnetic_order": "none"}, "notes_on_the_results": {"notes": ["By Löwdin's projections in the DFT code, Au's d orbitals hold 9.59 electrons, and dxy + dx²−y² − (dxz + dyz)/2 − dz² is −0.01, with z along the axis of Vzz. These counts move charge from anions to cations, so they compare only between sites with like neighbours, and to about 0.03 electron. A positive imbalance makes Vzz more positive, but uneven p orbitals, which aren't counted, often outweigh it.", "The gradient at Au is less sure than the known error says. Those of linear gold(I) were 11 to 38% too small, and those of square-planar gold(III) up to 1.9 mm/s off, most of all where the measured one is near zero.", "Where the asymmetry is near 1, Vzz's sign and axis say little."]}, "run_times": {"this_property": ["r²SCAN single point with electric field gradients (22 atoms, 7×7×7 k-mesh): 4.1 min on 4 vCPUs (Intel Xeon).", "r²SCAN single point with electric field gradients on a coarser k-mesh as a check (22 atoms, 6×6×6 k-mesh): 2.2 min on 4 vCPUs (Intel Xeon).", "r²SCAN single point (22 atoms, 6×6×6 k-mesh): 40 s on 16 vCPUs (Intel Xeon).", "Together these used 36 vCPU-minutes."]}}